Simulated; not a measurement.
{"formula": "Ca3CuGa3Si2", "space_group": "P-62m", "property": "optical response and colour of a metal", "method": {"name": "r²SCAN", "program": "dft", "known_error": "In our tests on 21 metals, its reflectance near 633 nm missed the measured one by 4 percentage points in the median, but by 19 to 28 in copper, TiN and AuAl₂, and in an earlier test by 38 in VN."}, "notes": ["The spectrum is that of independent particles, without local fields or spin–orbit coupling. The free electrons' damping isn't calculated, but taken as 0.1 eV. The transitions between bands are smeared by 0.1 eV, and their lifetimes, which would smooth peaks and dips, are left out.", "A reflectance is a flat surface's at normal incidence, and the colour is that of its mirror reflection in daylight. They and ε are means over polarisations. The film is free-standing and has that mean ε, and the sunlight is AM1.5G. The sphere is far smaller than the wavelength, and a value for a range is a mean over photon energy. The dip is the lowest clear local minimum from 390 to 750 nm, and its place is only rough.", "The lowest plasmon is taken as the first energy at which ε₁ rises through zero with an ε₂ under 2, or under 5 if that zero is sharp. The strongest peak of energy loss can lie far higher. Over 8 eV ε₁ often grazes zero, so the plasmon can be many eV wide, and another zero could have counted. Its energy hasn't been tested against measurement."], "values": {"unscreened_plasma_energy_of_free_electrons_eV": 3.23, "least_unscreened_plasma_energy_over_polarisations_eV": 3.13, "polarisation_of_plasmon_and_onset": "none, as they are those of the mean ε", "lowest_plasmon_eV": 13.92, "interband_onset_eV": null, "reflectance_percent": {"450 nm": 57, "550 nm": 64, "633 nm": 60, "650 nm": 58}, "permittivity_at_633_nm": {"ε1": 8.2, "ε2": 37}, "dip_in_reflectance": {"wavelength_nm": 720, "reflectance_percent": 51}, "interband_ε2": {"0.5 eV": 7.7, "0.75 eV": 11, "1 eV": 37, "1.25 eV": 38, "1.5 eV": 32, "2 eV": 39, "3 eV": 15, "5 eV": 5.9}, "colour_CIELAB": {"L*": 84, "a*": -3, "b*": 6, "C*": 7}, "sunlight_absorbed_by_an_opaque_piece_percent": 42, "daylight_through_a_10_nm_film_percent": 15, "width_of_hyperbolic_range_eV": 0.0, "absorption_of_a_small_sphere_in_water_um2_per_um3": {"400 to 700 nm": 14, "700 to 1350 nm": 3.9}, "mean_interband_ε2_from_800_to_2500_nm": 28}, "structure": {"cell": {"a": 6.891, "c": 4.309}, "sites": [["Ca", "3f", 0.4171, 0, 0], ["Cu", "1a", 0, 0, 0], ["Ga", "3g", 0.7601, 0, 0.5], ["Si", "2d", "1/3", "2/3", 0.5]], "relaxed_in": "r²SCAN", "starting_structure": "a guess, made by putting other elements into a known structure and scaling its cell"}, "ground_state": {"method": "r²SCAN", "program": "dft", "energy_above_hull_meV_per_atom": 109, "magnetic_order": "none"}, "notes_on_the_results": {"notes": ["The free electrons' plasma energy is 3.23 eV (3.1 across c and 3.4 along c). The mean ε₁ first rises through zero at 0.52 eV, but with an ε₂ of 15 that is too damped to count as a plasmon. The lowest zero that is sharp, or has little loss, is the plasmon at 13.92 eV.", "Up to 8 eV, the mean ε₂ of the transitions between bands has local peaks of 42 at 1.2 eV and 39 at 2.0 eV. It is already over 1 at 0.3 eV, the lowest energy that is looked at, so no onset is given. A clear window, in which it stays under 1 just above the plasmon, is looked for only where the plasmon lies under 5 eV.", "At 633 nm, depending on the polarisation, it reflects 62% across c and 57% along c, a contrast of 5 points.", "Between 0.5 and 5 eV, a small sphere of it in water absorbs with its most prominent peak at 1.64 eV, where its cross-section for each volume is 7.3 μm² per μm³ and ε is 2.0 + 14i for the polarisation that absorbs most. By 5 eV that cross-section has risen further, to 87. The sphere's plasmon needs ε₁ near −3.5 and a small ε₂.", "From 2.91 eV to 4.54 eV, ε₁ is negative for one polarisation and positive for another, and that is the widest of several such stretches. But to count as hyperbolic it has to be larger in size than ε₂ in both, and no such range is 0.05 eV wide. Within that stretch it comes nearest at 3.64 eV, where ε is −9.0 + 12i across c and 4.4 + 6.7i along c."]}, "run_times": {"this_property": ["r²SCAN single point with independent-particle optics (9 atoms, 490 k-points, 116 bands, k·p interpolation between the k-points): 93 s on 4 vCPUs (AMD EPYC)."]}}